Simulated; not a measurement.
{"formula": "Li2PtH6", "space_group": "Fm-3m", "property": "point defect", "of": {"defect": "Mg on Li's site"}, "method": {"name": "r²SCAN supercell at one k-point, searched from several starting structures in PBEsol, corrected for its size, and set against HSE06's band edges", "program": "VASP 6.6.1, with our DFT code for the band edges and the permittivity, and pydefect 0.10.1 for the correction"}, "notes": ["Charges from +1 to −1 were calculated, in a supercell of 72 atoms whose images lie 9.5 Å apart. There, at one mean-value k-point, away from Γ, VASP relaxed eleven defect structures with PBEsol, and then, with r²SCAN, the best at each charge that the defect held. A relaxation stops, often at its first step in the second functional, once it is predicted to gain under 4 meV more in the first or 8 meV in the second, and that gain is counted. One that runs out of steps may have up to 50 meV left. The size correction (after Kumagai and Oba) uses a static permittivity of 12.3.", "Only the nearest neighbours are listed, so longer bonds may be left out. In such a compound of Pt, HSE06's gap may be too wide as well as too narrow, and the levels' depths err with it. The edges' error also passes into the formation energies of charged states, and of those with a shallow or localised carrier.", "The remaining notes are on the crystal's structure and ground state.", "The gap in r²SCAN is typically 20 to 30% too narrow, by our tests."], "caution": "Some of these results are doubtful; see the notes after them.", "values": {"host_band_gap_eV": 3.9, "stable_charges": [1, 0], "transition_levels": [{"charges": "+1/0", "above_valence_band_eV": 3.86, "below_conduction_band_eV": 0.03, "kind": "shallow donor"}], "formation_energy_with_fermi_level_at_valence_band_top_eV": {"+1": -2.71, "0": 1.15}, "formation_energy_with_fermi_level_in_mid_gap_eV": -0.76, "growth_for_these_energies": {"chemical_potentials_from_elements_at_0_K_eV": {"Mg": -0.68, "Li": -0.74}, "in_equilibrium_with": ["solid Li₂PtH₄ from our own calculations", "solid LiH from the Materials Project", "solid MgPt (structure by analogy)"]}}, "structure": {"cell": {"a": 6.692}, "sites": [["Li", "8c", 0.25, 0.25, 0.25], ["Pt", "4a", 0, 0, 0], ["H", "24e", 0.2436, 0, 0]], "relaxed_in": "r²SCAN", "starting_structure": "a calculated one from the Materials Project"}, "ground_state": {"method": "r²SCAN", "program": "our DFT code", "energy_above_hull_meV_per_atom": 0, "magnetic_order": "none"}, "notes_on_the_results": {"notes": ["Aligned by the mean electrostatic potential, HSE06's valence-band top lies 0.37 eV below r²SCAN's, and its conduction-band bottom 0.23 eV above r²SCAN's, whose gap is 3.30 eV with the supercell's settings. These values leave out spin–orbit coupling, which narrows the ground state's gap by 0.06 eV. Unless it is said below, a deep level stays put while those edges move, so its depth changes by that edge's shift.", "The level (+1/0) is shallow: no deeper state of its electron was found by a search that began in PBEsol, and a hydrogen-like model with a calculated band mass of 0.38 free-electron masses binds it by roughly 0.034 eV.", "At a charge of +1, it has 12 H at 2.33 to 2.41 Å and 1 Pt at 2.84 Å, where Li had 12 H at 2.37 Å and 1 Pt at 2.90 Å.", "By these energies the crystal can't form from H₂ at 1000 K and 1 bar (−0.71 eV for H), so the growth that needs the least of that gas is taken, whether or not it is the best.", "This method can miss carriers that trap themselves on low-spin Co in its oxides, so it may miss one on Pt here, and a shallow level may in truth be deep. At a charge of −1 the extra electrons spread widely from each of the search's usual starting structures that settled in PBEsol, whose conduction band lies too low. So four distorted starting structures were relaxed again at a k-point where that band lies 0.79 eV higher. The lowest structure that kept those electrons localised wasn't the best at that charge back at the usual k-point. A DX centre isn't ruled out.", "With the Fermi level at the valence-band top, the formation energy is 6.16 eV at a charge of −1. By these runs that charge is never stable, and in a larger cell the defect may not keep it.", "With the Fermi level less than 2.71 eV above the valence-band top its energy is below zero, so it would form until it had pushed the Fermi level back."], "on_the_method": {"known_error": "Twenty donors' levels were 0.15 eV from measured ones on average, but the seven deeper than 0.1 eV were 0.4 off and the worst 1.4; formation energies were 0.5 eV off for Schottky and Frenkel pairs, nearly all in halides, and a like calculation of neutral oxygen vacancies was 0.8 eV off."}}, "run_times": {"this_property": ["Our DFT code, HSE06 single point with band energies (9 atoms, 4×4×4 k-mesh, bands at 2 k-points): 4 s on 16 vCPUs (Intel Xeon).", "Our DFT code, r²SCAN single point with band energies (9 atoms, 6×6×6 k-mesh, bands at 4 k-points): 3 s on 4 vCPUs (AMD EPYC).", "Our DFT code, r²SCAN DFPT Γ-point phonons, permittivity and Born charges with their ground state (9 atoms, 5×5×5 k-mesh, 6×6×6 k-mesh for the field's response in a reduced basis, 10×10×10 k-mesh for the sum of the electric susceptibility): 71 s on 4 vCPUs (Intel Xeon).", "pydefect, finite-size charge corrections, 11 runs: 2 to 3 s each on 4 vCPUs (AMD EPYC), summing to 29 s.", "Its runs, timed or not, include those on the perfect crystal, and any on an element, but not those behind its hull of competing phases."]}}